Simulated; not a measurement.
{"formula": "SrLa2Y", "space_group": "R-3m", "property": "electric field gradients and quadrupole couplings", "method": {"name": "r²SCAN", "program": "dft", "known_error": "In our tests on 74 crystals, none a known magnet or with a U, 83 quadrupole couplings lay typically 10% from the measured ones, but small ones can be far off, and in four salts with nearly degenerate d orbitals Fe's Mössbauer splittings were mostly 1.6 to 3 times too large."}, "notes": ["The gradients are for atoms at rest. Vzz is the tensor's principal value of largest size. A coupling is the size of eQVzz/h, for the isotope's tabulated quadrupole moment Q (Stone, IAEA, INDC(NDS)-0833, 2021).", "The gradients are those of the magnetic state, whose order, uneven filling of the orbitals or slight distortion can give a site a gradient or an asymmetry that the structure's symmetry forbids. Where it makes a site's atoms differ, the largest is given. An NQR line leaves out the hyperfine field of that order, which would split it."], "caution": "Some of these results are doubtful; see the notes after them.", "values": {"sites": {"Sr": {"Vzz_1e21_V_per_m2": -6.6, "asymmetry": 0.0, "isotope": "87Sr", "quadrupole_coupling_size_MHz": 48.7, "highest_NQR_line_MHz": 8.12}, "La": {"Vzz_1e21_V_per_m2": -1.42, "asymmetry": 0.0, "Vzz_axis": "along c", "isotope": "139La", "quadrupole_coupling_size_MHz": 7.08, "highest_NQR_line_MHz": 1.52}, "Y": {"Vzz_1e21_V_per_m2": 3.01, "asymmetry": 0.0}}}, "structure": {"cell": {"a": 3.837, "c": 38.516}, "sites": [["Sr", "3a", 0, 0, 0], ["La", "6c", 0, 0, 0.2428], ["Y", "3b", 0, 0, 0.5]], "relaxed_in": "r²SCAN", "starting_structure": "a calculated one from the Alexandria database"}, "ground_state": {"method": "r²SCAN", "program": "dft", "energy_above_hull_meV_per_atom": null, "magnetic_order": "antiferromagnetic"}, "notes_on_the_results": {"notes": ["At Sr and Y, a coarser mesh of k-points may change the gradient by up to a quarter, or by 0.04 × 10²¹ V/m² where it is small.", "The remaining notes are on the crystal's structure and ground state.", "Each spin is spread over several atoms or lies between them. The spin density's absolute value adds up to 2.58 μB per formula unit, and the moments within atomic spheres, without their signs, to 0.17. The state that counts as parallel spins has a net moment of 0.64 μB per formula unit, though part of that state's own spin density is opposed, so that its absolute value adds up to 1.76. DFT often gives a metal weak moments that the real one lacks, so this one's may not be real."]}, "run_times": {"this_property": ["r²SCAN single point with electric field gradients, 3 runs (8 atoms, spin-polarised): from 15 min to 29 min (both of those: 578 k-points) on 4 vCPUs (Intel Xeon), summing to 62 min.", "r²SCAN single point with electric field gradients (8 atoms, 1,323 k-points, spin-polarised): 4.0 min on 16 vCPUs (Intel Xeon).", "Together these used 5.2 vCPU-hours."]}}